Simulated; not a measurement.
{"fragment": "MoO2Cl2", "formula": "MoO2Cl2", "covered_by": "H*, 12 in the cell, or 10.7 a nm²", "face": "Mo(110)", "about": "Part of a network of reactions for the thermal atomic layer deposition of Mo on itself. The slab was cut from the crystal at rev-vdW-DF2's lattice (a = 3.149 Å), and is 6.7 Å thick, with its lowest 50% of atoms held. In rev-vdW-DF2's tests of this slab with Cl, CO and an adatom, a finer k-mesh than the energies' moved an energy of adsorption by up to 0.03 eV (1.5%), a wider cell (where the site was the same) by 0.02 eV (0.8%), and more held layers by 0.02 eV (0.9%), where the percentages are of those energies' mean size. ", "method": "Plane-wave PAW DFT in our DFT code. rev-vdW-DF2 made the structures and vibrations, from starts that learned potentials proposed, and r²SCAN+rVV10, optB88-vdW and RPBE are single points on those structures. optB88-vdW is close kin to rev-vdW-DF2, so their agreement shows little. RPBE has no dispersion, so it binds large fragments too weakly, to the slab and to each other. A star marks what is adsorbed. Energies are electronic, with no zero-point energy unless they say so. PET-MAD ran with D3 dispersion. The slab is Mo64, with its lowest 32 atoms held, in a cell of 1.12 nm² by 22.5 Å, with a dipole correction. Its k-mesh is 2×2 shifted for structures and 3×3 for energies, which are extrapolated from a Gaussian smearing of 0.2 eV. Each energy had a search for lower electronic states. rev-vdW-DF2's also tested for a magnet, and the other methods have spin only where it found one. In a bond or a structure the slab's atoms are marked (s) and the layer's (l), and z is from the slab's highest atom under the layer alone. Atoms count as bonded within 1.22 times the sum of their covalent radii plus 0.1 Å, and hollows of different stacking aren't told apart. Wavenumbers are with the slab held still, so by the reduced mass the stretch of a bond to one of its atoms is too low, by up to about half where that atom is much the lighter. The layer is held still too, so the stretch of a heavy atom's bond to one of its light atoms can be several times too low. The layer's copies are spectators, and whatever the equation names is added to them. Every structure has that same count, which stay whole on the slab but are arranged anew, and its energy is taken against the layer alone, as its own search arranged it, which needn't be the lowest way. What is added can squeeze the spectators into the rest of a small cell, which can cost more than on a wide face at this coverage. Only a metal atom that is added, bare or in a complex, may bond to spectators, and not if one of its ligands is their like. Any other bond to one counts as another species, and so as another step. Whether such a layer would form, or last at a process's temperature, isn't tested here.", "the_layer_alone_in_rev-vdW-DF2": {"copies_by_their_bonds": {"H to 3 Mo": 12}}, "known_errors": ["Against 9 binding energies of H, O and small molecules on Ru, Rh and Ir, derived from measurements, the mean absolute error was 0.33 eV (29% of the mean size) in rev-vdW-DF2, 0.49 (43%) in r²SCAN+rVV10, 0.33 (29%) in optB88-vdW and 0.29 (25%) in RPBE. In rev-vdW-DF2, all of them were too strong. RPBE's error is mostly that of NH₃ and two alkanes, which it binds too weakly or not at all. In rev-vdW-DF2, 7 differences between them of over 0.2 eV (0.61 on average) were 25% off, and 100% had the right sign. So rev-vdW-DF2 missed our pass mark (0.2 eV and 25%, with differences under 50% off and 85% right in sign). Trends between faces are barely tested. No measured case had a halogen, a precursor or a large ligand, or was on Mo or a compound.", "In all 26 whole reactions that were checked against tabulated enthalpies (of metal halides, carbonyls and RuO₄), all four methods put the way from the gaseous precursor to the film too far uphill, by a mean 1.6 to 1.9 eV a molecule (47% to 57% of the mean size). Their spread doesn't show this error, and how it's shared among the steps is unknown.", "That check is of clean faces. Among spectators only two values were checked, water's binding among O on Ru and CO's barrier to burning among O on Rh (with 0.44 of a layer, against the measured 0.5), and the mean absolute error was 0.18 eV (20% of the mean size) in rev-vdW-DF2, 0.33 (37%) in r²SCAN+rVV10, 0.18 (21%) in optB88-vdW and 0.27 (30%) in RPBE. These are too few for a pass.", "A lower arrangement may exist. A fragment that is no step's reactant has seldom had such a start.", "Of 161 random states and tops on covered faces, a search twice as long from another seed found one lower by over 0.1 eV for 29 (18%), by 1.12 eV at most, and only a higher one for 25. It found one for 1 of the 2 that had none.", "In 14 random cases with no spin in the narrower cells, VASP's r²SCAN+rVV10 gave the saddles' heights over their two ends within 0.008 eV of this program's on average (1.0% of their mean size), and 0.04 eV at worst."], "search": "The learned potential PET-MAD relaxed 56 starts, and then 32 changes to the lowest. The starts brought the free molecule down onto the layer or into a hole in it, or took its poses from the clean face, so a lower form may lie behind a barrier. Some were set aside, as it broke up (7 starts). Another learned potential relaxed the lowest again. DFT relaxed 2 of the proposed structures.", "reaction": "MoO2Cl2(g) → MoO2Cl2*", "its_energy_eV": {"covered": {"rev-vdW-DF2": -3.94, "r²SCAN+rVV10": -4.45, "optB88-vdW": -3.9, "RPBE": -1.76, "range": "2.69 eV, 77% of their mean size (0.55 eV without RPBE)", "signs": "agree"}, "clean": {"rev-vdW-DF2": -4.99, "r²SCAN+rVV10": -5.57, "optB88-vdW": -4.94, "RPBE": -2.88}}, "rise_from_the_clean_face_eV": {"rev-vdW-DF2": 1.05, "r²SCAN+rVV10": 1.12, "optB88-vdW": 1.04, "RPBE": 1.11, "range": "0.08 eV, 7% of their mean size (0.08 eV without RPBE)", "signs": "agree"}, "entrance": "PET-MAD pressed the molecule through the layer onto the slab and lifted it off in several ways, and DFT relaxed only the highest point of the lowest one or two, with the height of its centre held and springs that keep its bonds from stretching far, which can raise it. A point whose layer then moved by over 0.8 Å is passed over, so the easiest way in may be lower. It lay 2.9 Å from the slab, and at -0.51 eV against the free molecule in rev-vdW-DF2. So no clear barrier over the gas was seen, but the potential may hide one further in.", "in_rev-vdW-DF2": {"bonded": "Mo to 4 Mo; Cl to 2 Mo; Cl to 1 Mo; O to 3 Mo; O to 2 Mo", "bonded_on_the_clean_face": "Mo to 4 Mo; Cl to 3 Mo; Cl to 2 Mo; O to 3 Mo; O to 2 Mo", "bonds_to_the_slab_Å": {"Mo1–Mo(s)": [2.29, 2.69, 2.98, 3.39], "Cl2–Mo(s)": [2.67, 2.74], "Cl3–Mo(s)": [2.72], "O4–Mo(s)": [2.12, 2.15, 2.16], "O5–Mo(s)": [2.09, 2.1]}, "own_bonds_Å": {"Mo1–Cl2": 2.51, "Mo1–Cl3": 2.42, "Mo1–O4": 2.16, "Mo1–O5": 1.97}, "bader_charge_e": -2.08, "bader_charges_e": {"Mo1": 1.18, "Cl2": -0.57, "Cl3": -0.56, "O4": -1.1, "O5": -1.02}, "work_function_eV": {"the_layer_alone": 4.84, "with_it": 5.0}, "wavenumbers_cm-1": "86 107 117 120 131 144 229 265 290 300 321 411 412 436 549", "to_the_nearest_spectators_Å": ["O5–H(l) 2.35", "O5–H(l) 2.61", "Cl2–H(l) 2.69"], "structure_Å": "Mo1 0.00 0.00 1.87; Cl2 -1.56 -1.90 2.38; Cl3 2.11 -0.87 2.67; O4 -1.87 0.96 1.40; O5 0.87 1.76 1.69; Mo(s) 0.42 -0.79 -0.23; Mo(s) -0.47 1.96 0.09; Mo(s) 2.18 1.85 0.05; Mo(s) -2.31 -0.71 0.12; Mo(s) -1.39 -3.26 0.00; Mo(s) 3.08 -0.75 0.13; Mo(s) -3.21 1.87 0.03; H(l) -0.11 3.82 1.14; H(l) 2.60 3.59 1.05; H(l) -3.91 -1.68 1.11"}, "doubts": ["Some of these results are doubtful; see the notes after them."], "notes_on_the_results": {"doubts": ["On PET-MAD 7 of 56 starts of MoO2Cl2* broke up, so it may split where it reaches the slab, as most of those starts put it in a ready hole in the layer. Its state is only the lowest that stayed whole.", "On PET-MAD 51 of 64 starts of MoO2Cl2* on the clean face broke up, so it may split as it lands. Its state is only the lowest that stayed whole."]}, "run_times": ["a search for a fragment's layers with the learned potential PET-MAD (90 atoms): 822 s on 16 vCPUs (AMD EPYC).", "anneals by molecular dynamics, and relaxations with a learned potential, and not DFT (76 atoms): 95 s on one shared H100.", "relaxations with a learned potential, and not DFT, 2 runs (76 to 81 atoms): 1 s each on one shared H100.", "rev-vdW-DF2 relaxation of a slab in our DFT code, 7 runs (76 to 81 atoms): 32 to 205 s each on 16 vCPUs (AMD EPYC).", "rev-vdW-DF2 single point on a slab in our DFT code, with a search for lower electronic states, 6 runs (76 to 81 atoms): 19 to 385 s each on 16 vCPUs (AMD EPYC).", "a search for a fragment's poses with the learned potential PET-MAD (69 atoms): 303 s on 16 vCPUs (AMD EPYC).", "a search for a fragment's poses among spectators with the learned potential PET-MAD, 2 runs (81 atoms): 336 to 393 s each on 16 vCPUs (AMD EPYC).", "r²SCAN+rVV10 single point on a slab in our DFT code, with a search for lower electronic states, 4 runs (76 to 81 atoms): 145 to 212 s each on 16 vCPUs (AMD EPYC).", "optB88-vdW single point on a slab in our DFT code, with a search for lower electronic states, 4 runs (76 to 81 atoms): 36 to 49 s each on 16 vCPUs (AMD EPYC).", "RPBE single point on a slab in our DFT code, with a search for lower electronic states, 4 runs (76 to 81 atoms): 33 to 43 s each on 16 vCPUs (AMD EPYC).", "rev-vdW-DF2 force constants of an adsorbate by finite differences in our DFT code (81 atoms): 345 s on 16 vCPUs (AMD EPYC).", "rev-vdW-DF2 relaxation with a molecule's height held in our DFT code, with the learned potential PET-MAD choosing the steps, 2 runs (81 atoms): 146 to 163 s each on 16 vCPUs (AMD EPYC)."]}